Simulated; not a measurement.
{"formula": "NaLiCoCl4", "space_group": "C2", "property": "orbital make-up of the electronic states", "method": {"name": "r²SCAN+U+rVV10 (U = 2.3 eV on Co), with Löwdin's projections of the states", "program": "our DFT code", "known_error": "In our tests on eleven compounds of Cr to Ni, VASP's U, which acts on other orbitals than our DFT code's, gave the d states 1 to 9 points more of the valence edge, in one made the lowest empty state another band's, and moved the d states' centre up by up to 0.4 eV and the anion's p down by up to 0.6 in the five where those were compared, while another choice of orbitals often changes a share by 10 to 60% of itself."}, "notes": ["Our DFT code projects the states on free atoms' orbitals, made orthogonal by Löwdin's method, and our own script averages over energy, so counts and shares are approximate.", "A shell's centre is the mean energy of the middle 80% of its filled states, over all its element's atoms, and its marks are the means around their 10% and 90% points. Its count includes its share of the bonds, so a formally empty shell has one too.", "Energies are from the valence-band top, and states are counted down to −12 eV, or −17 for Cl 3p. A shell may have gaps between its marks, so its centre is a mean and needn't be a level. Weight in a distant band can pull a mark far out, and the centre too.", "The U lowers the filled states of the shell that it acts on and raises the empty ones, so these figures depend on its size.", "The shares of the highest filled and the lowest empty state are means over any states that are degenerate with them. Those within 0.3 eV can differ, since a flatter band nearby can outweigh that state.", "The rest of the states lies in shells that aren't named, such as most elements' outer s, or in no orbital, as between the atoms. Most metals' empty p shells aren't projected on, so their neighbours' counts and shares take in part of that weight.", "The remaining notes are on the crystal's structure and ground state.", "In our tests on five chlorides and bromides, the gap in r²SCAN with a U was up to 1.5 eV too narrow.", "r²SCAN+U+rVV10 can choose the wrong magnetic order, or give one to a crystal that really has none."], "caution": "The crystal's structure or ground state is in some doubt; see the notes after the results.", "structure": {"cell": {"a": 7.896, "b": 7.747, "c": 6.386, "beta": 127.84}, "sites": [["Na", "2a", 0, 0, 0], ["Li", "2a", 0, 0.4702, 0], ["Co", "2b", 0, 0.6838, 0.5], ["Cl", "4c", 0.2269, 0.5228, 0.4678], ["Cl", "4c", 0.2313, 0.7677, 0.9425]], "relaxed_in": "r²SCAN+U+rVV10 (U = 2.3 eV on Co)", "starting_structure": "a calculated one from the Alexandria database"}, "values": {"filled_shells": {"Co 3d": {"electrons_per_atom": 7.2, "centre_eV": -2.79, "lower_mark_eV": -4.5, "upper_mark_eV": -0.3}, "Cl 3p": {"electrons_per_atom": 5.7, "centre_eV": -1.7, "lower_mark_eV": -3.3, "upper_mark_eV": -0.5}}, "shares_within_0.3_eV_of_the_valence_band_top_percent": {"Cl 3p": 66, "Co 3d": 33, "the rest": 1}, "shares_within_0.3_eV_of_the_conduction_band_bottom_percent": {"Co 3d": 90, "Cl 3p": 7, "the rest": 3}, "shares_of_the_highest_filled_state_percent": {"Cl 3p": 82, "Co 3d": 18, "the rest": 1}, "shares_of_the_lowest_empty_state_percent": {"Co 3d": 90, "Cl 3p": 6, "the rest": 4}}, "ground_state": {"method": "r²SCAN+U+rVV10", "program": "our DFT code", "energy_above_hull_meV_per_atom": 63, "magnetic_order": "antiferromagnetic"}, "notes_on_the_results": {"notes": ["The remaining notes are on the crystal's structure and ground state.", "The crystal's relaxation began in space group I-4 with 7 atoms in the primitive cell, and didn't keep that symmetry.", "The electrons with a U may settle in several states, and this is the lowest that a search found in this cell."]}, "run_times": {"this_property": ["Our DFT code, r²SCAN+U+rVV10 single point with density of states (14 atoms, 4×4×4 k-mesh, 567-point k-mesh for the density of states, spin-polarised): 68 s on 16 vCPUs (Intel Xeon)."]}}